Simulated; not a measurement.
{"formula": "SrCuGaF6", "space_group": "C2", "property": "electronic permittivity and Born charges", "method": {"name": "HSE06 perturbation theory, with the ions held, on the structure from r²SCAN", "program": "dft", "known_error": "In our tests of HSE06 on 19 crystals without moments, the electronic permittivity was typically 2% from the measured one, and at worst 35% too low."}, "notes": ["The indices and the reflectance, at normal incidence, hold well below the gap and above the vibrations, and the polarisability is by Clausius and Mossotti's relation. A single permittivity is a mean over directions, and the single index and the reflectance follow from the mean electronic permittivity. The principal indices are listed lowest first, and the birefringence is their spread.", "Tensors have x along a and y in the plane of a and b, and a Born tensor is that of the atom at its site's listed position, with a row for each direction of the field. An element's sites are numbered in the structure's order.", "The structure's stability wasn't tested in HSE06.", "The remaining notes are on the crystal's structure and ground state.", "r²SCAN puts Cu's and Ag's filled d levels too high, so such a compound's gap is typically 1 to 2 eV too narrow, and can close."], "caution": "Some of these results are doubtful; see the notes after them.", "values": {"electronic_permittivity": 2.16, "refractive_index": 1.47, "principal_refractive_indices": [1.452, 1.474, 1.483], "birefringence": 0.031, "reflectance_below_the_gap": 0.036, "electronic_polarisability_Å3_per_formula_unit": 8.61, "electronic_permittivity_tensor": [[2.17, 0, -0.01], [0, 2.2, 0], [-0.01, 0, 2.11]], "born_charges_e": [{"site": "Sr", "mean": 2.51, "tensor": [[2.42, 0, -0.04], [0, 2.45, 0], [0, 0, 2.66]]}, {"site": "Cu", "mean": 1.17, "tensor": [[1.41, 0, 0.03], [0, 1.23, 0], [-0.01, 0, 0.85]]}, {"site": "Ga", "mean": 2.99, "tensor": [[3.12, 0, 0.02], [0, 3.13, 0], [-0.03, 0, 2.7]]}, {"site": "F1", "mean": -1.14, "tensor": [[-1.14, 0.14, 0.35], [0.1, -1.24, -0.12], [0.39, -0.1, -1.03]]}, {"site": "F2", "mean": -1.08, "tensor": [[-1.13, -0.15, -0.08], [-0.16, -1.15, 0.32], [-0.12, 0.32, -0.96]]}, {"site": "F3", "mean": -1.12, "tensor": [[-1.21, -0.03, -0.28], [0.01, -1.02, -0.23], [-0.25, -0.26, -1.12]]}]}, "structure": {"cell": {"a": 5.4, "b": 9.529, "c": 5.029, "beta": 92.37}, "sites": [["Sr", "2a", 0, 0, 0], ["Cu", "2b", 0, 0.3343, 0.5], ["Ga", "2b", 0, 0.673, 0.5], ["F", "4c", 0.1687, 0.5364, 0.3066], ["F", "4c", 0.1676, 0.8202, 0.3128], ["F", "4c", 0.24, 0.1802, 0.2406]], "relaxed_in": "r²SCAN", "starting_structure": "a calculated one from the Alexandria database"}, "ground_state": {"method": "r²SCAN", "program": "dft", "energy_above_hull_meV_per_atom": 119, "magnetic_order": "none"}, "notes_on_the_results": {"notes": ["Where the gap without exact exchange is narrow or closed, as it is here, HSE06's electronic permittivity can be far off."]}, "run_times": {"this_property": ["HSE06 single point (9 atoms, 64 k-points): 36 s on 16 vCPUs (Intel Xeon).", "HSE06 DFPT permittivity and Born charges with their ground state (9 atoms, 64 k-points, further k-points of its own for the field's response): 1.9 min on 16 vCPUs (Intel Xeon).", "Together these used 41 vCPU-minutes."]}}